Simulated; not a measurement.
{"subject": "Segregation of W in place of Co to the Σ5 (310)[001] symmetric tilt boundary of CoSi2 (fluorite)", "series": ["Guests in place of Co at the Σ5 (310)[001] symmetric tilt boundary of CoSi2 (fluorite), in which the guest changes", "W in place of Co at the grain boundaries of CoSi2 (fluorite), in which the boundary changes"], "method": "Plane-wave PAW r²SCAN, at a cutoff of 510 eV, with no spin–orbit coupling, zero-point energy or entropy. The periodic cell has 174 sites and one guest for every 0.89 nm² of the boundary, 8.4 Å from its images. Its size is fixed, and its second boundary, whose atoms are held, is 12.4 Å away. The learned potential PET-MAD proposed forms at the boundary from 78 starts. r²SCAN relaxed 9 of those forms, mostly the likeliest to be lowest. The perfect crystal, in a cell of 96 sites, was searched likewise. Throughout, the perfect crystal included, the guest replaces one Co atom. It may prefer another sort of site, which isn't compared here. A guest beside a vacancy wasn't tried, and a large one may lie lower there. Relaxations ran to 0.015 eV/Å, looser than the program's default, on 4 k-points with a Gaussian smearing of 0.25 eV. Each energy is a single point on 26 k-points, at a smearing of 0.15 eV, with a search for lower electronic states, extrapolated to no smearing. In those the program solves a few k-points and interpolates to the rest, which isn't its default, and the search's trials take a coarser mesh. The other cells' meshes are about as dense. The other methods are such single points on r²SCAN's lowest structures, scaled to their own volume of CoSi2: PBEsol (390 eV, lengths × 0.9993) and RPBE (390 eV, lengths × 1.0144). Neighbours are an element's atoms up to 1.25 times as far as its nearest. A segregation energy is a form's energy less that of the guest's lowest form in the perfect crystal, so a negative one means that the boundary binds it. Whether the guest would dissolve or precipitate isn't tested.", "known_errors": "In our tests on 6 cases in conducting compounds, twice the area moved the lowest segregation energy by 0.03 eV on average (3% of the mean size, and at most 0.05 eV), and the change in the work of separation by 0.02 eV on average (2% of the mean size, and at most 0.03 eV). Harder searches on other potentials found a form over 0.05 eV lower, in the bulk or at the boundary, in 1 of 20 random cases, and on the faces in 1 of 20. The wider cells were of NiAl, RuAl and TiN, the searches were in those, ZrN and TaN, and neither had a silicide or an antisite. ", "lab_check": "Too few measurements could be compared to pass or fail our segregation energies in conducting compounds. Against the only one, a loosely measured free energy in NiAl, r²SCAN bound the guest too strongly, by 438% of the measured size.", "clean_boundary": {"method": "r²SCAN", "crystal": "fluorite", "sigma": 5, "disorientation_deg": 36.87, "energy_J_m2": 1.29, "excess_volume_A": 0.22, "work_of_separation_J_m2": 3.41, "roomiest_hole_radius_A": 2.49, "roomiest_hole_radius_in_the_bulk_A": 2.3, "repeat_in_coincidence_cells": 2, "found_by": "A search of 6,984 trials on interatomic potentials, ranked by the learned PET-MAD, varied the grains' slide, the boundary's number of atoms and its repeat, at the crystal's composition. r²SCAN relaxed the lowest candidates, and this is the lowest of those that ended soundly, or the simplest that ties with it. Another form lies within 3% of its energy."}, "doubts": ["Some of these results are doubtful; see the notes after them."], "in_the_perfect_crystal": [{"form": "off its site, with one Co site left empty 2.6 Å away", "r²SCAN": {"site_without_the_guest": {"neighbours": "8 Si at a mean 2.30 Å", "Voronoi_volume_A3": 10.6}, "guest_off_that_site_A": 2.56, "guest_to_neighbours_A": {"Si": [2.42, 2.42, 2.42, 2.42, 2.52, 2.52, 2.52, 2.52], "Co": [2.68, 2.68, 2.68, 2.68, 2.69]}, "guest_Voronoi_volume_A3": 11.5, "largest_move_of_the_host_A": 0.19, "guest_Bader_charge_e": 0.12}}], "at_the_boundary": [{"form": "in place of Co, on the plane (the roomiest site)", "such_places_per_nm2": 1.12, "note": "The guest has parted from the site that it emptied or the atom that it pushed out, so this is two defects.", "r²SCAN": {"site_without_the_guest": {"neighbours": "6 Si at a mean 2.31 Å and 3 Co at a mean 2.86 Å", "Voronoi_volume_A3": 12.8}, "guest_off_that_site_A": 3.06, "guest_to_neighbours_A": {"Si": [2.53, 2.54, 2.56, 2.56, 2.56, 2.58, 2.61, 2.62, 2.68], "Co": [2.75, 2.81, 2.82, 2.83, 2.86]}, "guest_Voronoi_volume_A3": 12.8, "largest_move_of_the_host_A": 0.26, "guest_Bader_charge_e": 0.52, "segregation_energy_eV": -2.57}}, {"form": "off its site, 1.5 Å from the plane, with one Co site (the roomiest) left empty 2.1 Å away", "such_places_per_nm2": 1.12, "r²SCAN": {"site_without_the_guest": {"neighbours": "6 Si at a mean 2.31 Å and 3 Co at a mean 2.86 Å", "Voronoi_volume_A3": 12.8}, "guest_off_that_site_A": 2.12, "guest_to_neighbours_A": {"Si": [2.48, 2.52, 2.54, 2.55, 2.55, 2.55, 2.64, 2.84, 2.92], "Co": [2.77, 2.8, 2.91, 2.97, 3.03]}, "guest_Voronoi_volume_A3": 13.4, "largest_move_of_the_host_A": 0.31, "guest_Bader_charge_e": 0.35, "segregation_energy_eV": -2.17}}, {"form": "in place of Co, 0.2 Å from the plane", "such_places_per_nm2": 1.12, "r²SCAN": {"site_without_the_guest": {"neighbours": "6 Si at a mean 2.44 Å and 4 Co at a mean 2.58 Å", "Voronoi_volume_A3": 12.4}, "guest_to_neighbours_A": {"Si": [2.43, 2.43, 2.55, 2.65, 2.68, 2.89, 3.02], "Co": [2.49, 2.58, 2.58, 2.61]}, "guest_Voronoi_volume_A3": 14.0, "largest_move_of_the_host_A": 0.21, "guest_Bader_charge_e": 0.54, "segregation_energy_eV": -1.86}}, {"form": "in place of Co, on the plane", "such_places_per_nm2": 1.12, "r²SCAN": {"site_without_the_guest": {"neighbours": "9 Si at a mean 2.47 Å", "Voronoi_volume_A3": 12.7}, "guest_to_neighbours_A": {"Si": [2.44, 2.49, 2.5, 2.59, 2.59, 2.6, 2.65, 2.67, 2.69]}, "guest_Voronoi_volume_A3": 14.4, "largest_move_of_the_host_A": 0.23, "guest_Bader_charge_e": 0.09, "segregation_energy_eV": -1.76}}, {"form": "in place of Co, 1.4 Å from the plane", "such_places_per_nm2": 1.12, "r²SCAN": {"site_without_the_guest": {"neighbours": "8 Si at a mean 2.35 Å and 3 Co at a mean 3.41 Å", "Voronoi_volume_A3": 11.2}, "guest_off_that_site_A": 0.73, "guest_to_neighbours_A": {"Si": [2.45, 2.48, 2.5, 2.52, 2.57, 2.58, 2.85, 2.86, 2.9], "Co": [2.91, 3.11, 3.2, 3.21]}, "guest_Voronoi_volume_A3": 14.2, "largest_move_of_the_host_A": 0.82, "guest_Bader_charge_e": 0.14, "segregation_energy_eV": -1.3}}, {"form": "in place of Co, 1.8 Å from the plane", "such_places_per_nm2": 1.12, "r²SCAN": {"site_without_the_guest": {"neighbours": "8 Si at a mean 2.37 Å", "Voronoi_volume_A3": 11.6}, "guest_off_that_site_A": 0.49, "guest_to_neighbours_A": {"Si": [2.39, 2.5, 2.5, 2.52, 2.52, 2.53, 2.77, 2.81, 2.93], "Co": [3.12, 3.14, 3.25]}, "guest_Voronoi_volume_A3": 14.1, "largest_move_of_the_host_A": 0.5, "guest_Bader_charge_e": 0.04, "segregation_energy_eV": -1.24}}, {"form": "off its site, on the plane, with one Co site left empty 2.9 Å away", "such_places_per_nm2": 1.12, "r²SCAN": {"site_without_the_guest": {"neighbours": "7 Si at a mean 2.35 Å and 2 Co at a mean 2.56 Å", "Voronoi_volume_A3": 11.5}, "guest_off_that_site_A": 2.88, "guest_to_neighbours_A": {"Si": [2.55, 2.56, 2.59, 2.59, 2.6, 2.64, 2.66, 2.69, 2.69, 2.71], "Co": [2.7, 2.76, 2.81, 2.83, 2.84]}, "guest_Voronoi_volume_A3": 12.6, "largest_move_of_the_host_A": 0.48, "guest_Bader_charge_e": 0.46, "segregation_energy_eV": -1.21}}], "lowest_form": {"segregation_energy_eV": {"r²SCAN": -2.17, "PBEsol": -2.13, "RPBE": -1.99}, "agreement": "The methods agree on the sign. In r²SCAN, PBEsol and RPBE the boundary binds the guest. They span 0.18 eV, or 8% of the largest."}, "cohesion": {"method": "The cell is parted at a weak cut, though not the weakest, by 13 Å of vacuum, with a dipole correction, and relaxed. The change in the work of separation is the guest's energy on the faces less that in its lowest form at the boundary (Rice and Wang's measure), so a positive one strengthens it and a negative one embrittles it. This is ideal brittle parting, with no plasticity, and it matters only as far as the guest gathers there. r²SCAN relaxed 3 of the potential's forms on the faces.", "lab_check": "Too few measurements could be compared to pass or fail our changes to cohesion in conducting compounds. r²SCAN had the right sign for 0 of 2 guests that mechanical tests find to strengthen NiAl's boundaries, or for 2 of 2 with the guest left where the cut finds it. No other compound was checked.", "doubts": ["Some of these results are doubtful; see the notes after them."], "with_the_guest_in_its_lowest_form_on_or_just_under_either_face": {"form": "0.8 Å beneath the outermost plane of a face that ends in Co and Si, though open to the vacuum, with one Co site left empty on the other face", "r²SCAN": {"site_without_the_guest": {"neighbours": "5 Si at a mean 2.42 Å and 3 Co at a mean 2.84 Å"}, "guest_to_neighbours_A": {"Si": [2.44, 2.46, 2.51, 2.54, 2.56, 2.64, 2.65], "Co": [2.71, 2.72, 2.79, 2.86]}, "largest_move_of_the_host_A": 0.37, "guest_Bader_charge_e": 0.39, "change_in_work_function_eV": -0.23, "segregation_energy_eV": -2.54}, "change_in_work_of_separation_eV_per_guest": {"r²SCAN": -0.36, "PBEsol": -0.55, "RPBE": -0.34}, "at_this_coverage": {"r²SCAN": {"J_m2": -0.06, "percent_of_the_clean_work": -1.9}}, "agreement": "The methods agree on the sign. In r²SCAN, PBEsol and RPBE it lowers the work of this parting, which may not be the easiest. They span 0.21 eV, or 38% of the largest."}, "with_the_guest_left_where_that_cut_finds_it": "the same form", "notes_on_the_results": {"doubts": ["In r²SCAN and RPBE, on the faces, the cell without the guest is magnetic, which may be an artefact.", "So its faces are metastable, and the value of a guest that disturbs them is unsure by up to about 0.6 eV."]}}, "structure": {"about": "The lowest form at the boundary, relaxed in r²SCAN, in Å, from the guest outwards. The boundary is normal to z.", "cell": [[10.631, 0.0, 0.0], [0.0, 8.405, 0.0], [0.0, 0.0, 24.816]], "atoms": "W 0.00 0.00 0.00; Si 1.48 -1.40 1.41; Si -1.56 -1.37 1.42; Si 1.43 2.07 -0.35; Si -1.84 -0.31 -1.74; Si 1.78 -0.56 -1.74; Si -0.07 -2.50 -0.50; Si -1.53 2.12 -0.35; Co -2.70 0.36 0.50; Co 2.77 0.27 0.37; Si 1.41 1.14 2.19; Co -0.02 -0.51 2.86; Si -1.46 1.17 2.23; Co -0.03 2.69 1.26; Co -0.10 -1.70 -2.51; Si 1.36 2.31 -2.75; Si -1.49 2.38 -2.74; Si 1.41 -4.01 0.55; Si -1.53 -4.00 0.55; Si 3.32 -2.46 -1.48; Co -4.10 -0.11 -1.63; Co 2.68 0.62 -3.48; Si 3.96 -1.35 1.54; Si 3.92 2.15 -0.30; Si -4.06 -1.30 1.41; Si -4.04 1.97 -0.32; Co -2.69 0.67 -3.58; Si 4.24 0.04 -1.70; Si 1.27 -1.03 -4.30; Si -3.67 -2.36 -1.46; Co 2.62 -3.10 2.23; Si 1.28 -2.21 3.88; Si -1.36 -2.20 3.86; Si -1.36 -1.03 -4.33; Co -2.73 -3.08 2.20; Si 3.98 1.17 2.20; Si -4.05 1.19 2.21; Co 2.59 3.80 -1.43; Si 1.28 0.29 4.67; Si -1.36 0.30 4.65; Si 1.26 3.63 3.03; Si -1.36 3.65 3.02; Si 1.25 -3.50 -3.32; Si -1.39 -3.49 -3.32; Co -2.79 3.91 -1.44; Co 2.64 1.99 3.87; Co -2.72 2.02 3.90; Co -0.04 3.18 -4.21; Si 3.90 2.35 -2.72; Si -4.05 2.20 -2.70; Co 5.13 -1.89 -0.26; Si 3.96 -3.78 0.51; Si 1.29 1.46 -5.17; Si -1.35 1.48 -5.19; Si -4.11 -3.78 0.50; Si -4.06 -1.02 -4.30; Si 3.95 -2.22 3.92; Co -0.03 -0.20 -6.01; Si 3.92 -1.06 -4.44; Si -4.03 -2.21 3.90; Co -0.04 -3.89 4.68; Co 5.15 -1.91 -2.74; Co 5.27 2.89 1.28; Co 5.28 -0.49 3.12; Si 3.94 0.33 4.78; Si 3.98 3.67 3.08; Si -4.02 0.34 4.77; Si -4.07 3.67 3.06; Co 2.59 -1.37 5.56; Co -2.68 -1.36 5.56; Co 2.54 -2.77 -5.13; Si 1.30 2.84 5.56; Co -2.68 -2.75 -5.10; Si 3.91 -3.61 -3.54; Si -1.37 2.85 5.56; Co -0.06 1.13 6.33; Si -4.06 -3.61 -3.50; Si 3.94 1.45 -5.22; Si -4.04 1.47 -5.24; Si -1.36 -3.05 6.36; Si 1.30 -3.08 6.38; Si 1.27 -1.90 -6.84; Si -1.38 -1.89 -6.83; Si 1.25 3.97 -5.98; Si -1.36 4.00 -5.96; Si 1.23 -0.58 7.20; Si -1.34 -0.57 7.23; Si 3.94 2.83 5.61; Co 5.26 3.13 -4.29; Si -4.02 2.85 5.62; Co 2.59 2.31 -6.85; Co -2.68 2.33 -6.85; Si -1.37 0.62 -7.70; Si 1.27 0.63 -7.72; Co 5.27 -0.22 -6.04; Si 3.91 -1.92 -6.83; Co 5.28 -3.89 4.77; Si 3.96 -3.02 6.44; Si -4.01 -1.91 -6.82; Si -4.03 -3.02 6.42; Si 3.93 3.98 -6.02; Si 3.87 -0.50 7.24; Si -4.03 3.99 -6.00; Si -3.97 -0.50 7.25; Si 1.27 2.00 7.98; Si -1.33 1.98 8.04; Co 5.27 1.15 6.48; Co -0.04 -2.37 8.09; Co -0.05 -3.59 -7.67; Co 2.62 3.70 7.31; Co -2.64 3.73 7.30; Si 3.90 0.60 -7.69; Si -4.00 0.62 -7.68; Co 2.60 -1.08 -8.53; Co -2.70 -1.07 -8.55; Si -3.94 1.97 8.04; Si -1.36 3.15 -8.52; Si 1.27 3.14 -8.54; Co 2.41 0.30 8.91; Si 3.91 1.92 8.20; Co -2.59 0.32 8.99; Co -0.07 1.46 -9.42; Si -1.36 -2.73 -9.35; Si 1.27 -2.75 -9.37; Si -1.42 -1.55 9.64; Si 1.36 -1.56 9.65; Si 3.93 3.14 -8.53; Si -4.03 3.15 -8.51; Co 5.27 -2.11 8.17; Co 5.27 -3.58 -7.69; Si 1.31 -4.02 9.11; Si -1.32 -4.03 9.12; Co 0.04 2.56 9.83; Si 1.29 -0.22 -10.21; Si -1.43 -0.20 -10.26; Si -4.02 -3.82 8.89; Si 3.98 -3.83 8.92; Co -0.06 0.00 10.50; Si 3.95 -2.75 -9.38; Si 3.89 -1.20 9.73; Si -4.04 -2.75 -9.37; Si -3.94 -1.38 9.72; Co 5.26 1.42 -9.32; Si 3.94 -0.26 -10.20; Si -4.05 -0.25 -10.21; Si -1.80 1.57 10.88; Si 1.76 1.41 10.93; Co -0.07 -1.88 -11.06; Co -2.67 3.99 -10.20; Co 2.61 3.98 -10.23; Si 1.32 2.26 -11.05; Co -5.22 2.83 9.68; Si -1.41 2.26 -11.09; Co 4.00 1.06 10.78; Si -4.30 0.90 10.76; Co 2.68 -2.95 10.98; Co -2.65 -2.89 11.01; Si -3.99 2.28 -10.87; Si 3.93 2.24 -11.00; Si -3.42 3.41 10.93; Si 3.61 3.34 10.96; Co 2.59 0.59 -11.90; Si 1.25 -1.07 12.10; Si -1.37 -1.03 12.09; Si 0.02 3.23 11.91; Co -2.84 0.67 -12.03; Co 5.27 -1.96 -11.15; Si 1.38 -3.48 -11.91; Si -1.44 -3.50 -11.90; Si 3.90 -1.05 12.10; Si -3.95 -1.23 12.12; Si 4.00 -3.69 -11.90; Si -4.04 -3.70 -11.89; Co -5.20 2.77 12.17"}, "notes_on_the_results": {"doubts": ["A form at the boundary that relaxed about 0.4 eV lower isn't counted, since in it the guest and another defect lie apart."]}, "run_times": ["relaxations with the learned potential PET-MAD, which propose the guest's sites, 3 runs (96 to 174 atoms): 124 to 1,005 s each on 16 vCPUs (AMD EPYC, Intel Xeon).", "r²SCAN relaxation, 18 runs (96 to 174 atoms): 70 to 836 s each on 8 vCPUs (AMD EPYC, AMD EPYC 9755, Intel Xeon).", "r²SCAN single point, with a search for lower electronic states, in the DFT code, 2 runs (96 atoms): 477 to 877 s each on 8 vCPUs (AMD EPYC, Intel Xeon).", "PBEsol stresses of the perfect crystal, for its lattice, in the DFT code (3 atoms): 6 s on 16 vCPUs (AMD EPYC).", "PBEsol single point, with a search for lower electronic states, in the DFT code, 2 runs (96 atoms): 176 to 286 s each on 8 vCPUs (AMD EPYC, Intel Xeon).", "RPBE stresses of the perfect crystal, for its lattice, in the DFT code (3 atoms): 6 s on 16 vCPUs (AMD EPYC).", "RPBE single point, with a search for lower electronic states, in the DFT code, 2 runs (96 atoms): 163 to 180 s each on 8 vCPUs (AMD EPYC).", "r²SCAN single point, with a search for lower electronic states, in the DFT code, 2 runs (174 atoms): 43 to 143 s each on one H200.", "r²SCAN single point, with a search for lower electronic states, in the DFT code, 6 runs (174 atoms): 639 to 1,198 s each on 16 vCPUs (AMD EPYC, Intel Xeon).", "r²SCAN single point, with a search for lower electronic states, in the DFT code, in which at least one calculation stopped for want of memory (174 atoms): 1,129 s on 16 vCPUs (Intel Xeon 6975P-C).", "r²SCAN single point, with a search for lower electronic states, in the DFT code (174 atoms): 564 s on 32 vCPUs (AMD EPYC).", "PBEsol single point, with a search for lower electronic states, in the DFT code (174 atoms): 283 s on 16 vCPUs (AMD EPYC).", "PBEsol single point, with a search for lower electronic states, in the DFT code, 3 runs (174 atoms): 22 to 47 s each on one H100.", "RPBE single point, with a search for lower electronic states, in the DFT code (174 atoms): 447 s on 16 vCPUs (Intel Xeon 6975P-C).", "RPBE single point, with a search for lower electronic states, in the DFT code, 3 runs (174 atoms): 25 to 54 s each on one H100.", "r²SCAN relaxation (174 atoms): 28 s on one H200.", "r²SCAN relaxation, 6 runs (174 atoms): 31 to 55 s each on one H100.", "r²SCAN single point, with a search for lower electronic states, in the DFT code (174 atoms): 165 s on one H100."]}